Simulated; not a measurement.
{"formula": "(C6H8N4)Cl2", "space_group": "C2/m", "property": "electric field gradients and quadrupole couplings", "method": {"name": "r²SCAN+rVV10", "program": "dft", "known_error": "In our tests on 74 crystals, 83 quadrupole couplings of various elements lay typically 10% from the measured ones, and within 25% four times in five, though small ones can be far off."}, "notes": ["The gradients are for atoms at rest. Vzz is the tensor's principal value of largest size. A coupling is the size of eQVzz/h, for the isotope's tabulated quadrupole moment Q (Stone, IAEA, INDC(NDS)-0833, 2021). A site's number counts its element's sites in the structure's order.", "Our tests had no ²H, and no ¹⁴N in a molecule. Where water or a CH₃, NH₃ or NH₄ group turns, a measured coupling is an average, and can be far smaller.", "The remaining notes are on the crystal's structure and ground state.", "In a crystal of molecules, the gap in r²SCAN+rVV10 was typically 35 to 45% narrower than by G₀W₀ in our tests."], "caution": "Some of these results are doubtful; see the notes after them.", "values": {"sites": {"C1": {"Vzz_1e21_V_per_m2": 0.76, "asymmetry": 0.73}, "C2": {"Vzz_1e21_V_per_m2": -2.96, "asymmetry": 0.17}, "H1": {"Vzz_1e21_V_per_m2": 2.75, "asymmetry": 0.09, "isotope": "2H", "quadrupole_coupling_size_MHz": 0.19, "highest_NQR_line_MHz": 0.147}, "H2": {"Vzz_1e21_V_per_m2": 2.4, "asymmetry": 0.19, "isotope": "2H", "quadrupole_coupling_size_MHz": 0.166, "highest_NQR_line_MHz": 0.132}, "N": {"Vzz_1e21_V_per_m2": -3.52, "asymmetry": 0.99, "isotope": "14N", "quadrupole_coupling_size_MHz": 1.74, "highest_NQR_line_MHz": 1.73}, "Cl": {"Vzz_1e21_V_per_m2": -3.54, "asymmetry": 0.52, "Vzz_axis": "at 88° to the line to its nearest atom, an H", "isotope": "35Cl", "quadrupole_coupling_size_MHz": 6.99, "highest_NQR_line_MHz": 3.65}}}, "structure": {"cell": {"a": 9.283, "b": 10.131, "c": 4.745, "beta": 100.19}, "sites": [["C", "4g", 0, 0.0704, 0], ["C", "8j", 0.048, 0.2776, 0.9065], ["H", "8j", 0.097, 0.3575, 0.8059], ["H", "8j", 0.1481, 0.113, 0.7237], ["N", "8j", 0.0762, 0.1483, 0.8522], ["Cl", "4i", 0.2747, 0, 0.5098]], "relaxed_in": "r²SCAN+rVV10", "starting_structure": "a measured one from the Crystallography Open Database"}, "ground_state": {"method": "r²SCAN+rVV10", "program": "dft", "energy_above_hull_meV_per_atom": 184, "magnetic_order": "none"}, "notes_on_the_results": {"notes": ["By Löwdin's projections, Cl's p orbital along the axis of Vzz holds 1.96 electrons, and the two across it 1.87 each on average. These counts move charge from anions to cations, so they compare only between sites with like neighbours, and to about 0.03 electron. In our tests an imbalance of under 0.2 electron followed the gradient poorly.", "Where the asymmetry is near 1, Vzz's sign and axis say little.", "The remaining notes are on the crystal's structure and ground state.", "Its volume ends 5% smaller than in the measured structure from which it began. The calculation leaves out thermal and zero-point expansion."]}, "run_times": {"this_property": ["r²SCAN+rVV10 single point with electric field gradients (20 atoms, 196 k-points): 7 s on 16 vCPUs (AMD EPYC).", "r²SCAN+rVV10 single point (20 atoms, 196 k-points): 9 s on 16 vCPUs (Intel Xeon).", "Together these used 4.3 vCPU-minutes."]}}